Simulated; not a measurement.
{"formula": "K2Sn2O3", "space_group": "I2_13", "property": "lattice thermal conductivity", "of": {"temperature_K": 600}, "method": {"name": "the phonons' Boltzmann equation with three-phonon, four-phonon and isotope scattering, and wave-like tunnelling between branches, on forces from r²SCAN", "program": "The DFT code, phono3py 4.13 and FourPhonon 1.3, with our own scripts for the force constants", "known_error": "In our tests near 300 K, some in PBEsol, crystals that were too anharmonic for this method or had imaginary modes came out at 0.3 to 4 times the measured value."}, "notes": ["The crystal is taken as perfectly ordered, and any mixing of its elements on one kind of site, as in a solid solution, would usually lower the conductivity, and greatly if their masses differ widely.", "Wavevectors q are in the reciprocal axes of the conventional cell.", "The values leave out spin–orbit coupling.", "The remaining notes are on the crystal's structure and ground state.", "The gap in r²SCAN is typically 20 to 30% too narrow, by our tests."], "caution": "Some of these results are doubtful; see the notes after them.", "structure": {"cell": {"a": 8.362}, "sites": [["K", "8a", 0.0093, 0.0093, 0.0093], ["Sn", "8a", 0.2449, 0.2449, 0.2449], ["O", "12b", 0.2668, 0, 0.25]], "relaxed_in": "r²SCAN", "starting_structure": "a calculated one from the Materials Project"}, "values": {"conductivity_W_per_m_K": null}, "ground_state": {"method": "r²SCAN", "program": "dft", "energy_above_hull_meV_per_atom": 0, "magnetic_order": "none"}, "notes_on_the_results": {"notes": ["The conductivity isn't settled, since in displacements as large as thermal motion's at 600 K the cubic forces are 32.4% of the harmonic ones, and we trust force constants of the lattice at rest only up to 30%. The fitted force constants give no imaginary phonon.", "Its phonons' widths are on average 13.6% of their frequencies, where we trust this perturbation theory only up to 8%. Without four-phonon scattering, whose calculated rates are unsure once they are so high, the mean width would be 6.9%. The solution itself came to 0.74 W/(m K), as a mean over directions. That and the figures below may be far off, and count as no values. In our tests, crystals that were too anharmonic mostly came out at 0.4 to 0.9 times their measured conductivities, but CuI at 4 times. The force constants were fitted to the forces in 86 randomly displaced supercells, with Born charges found by perturbation theory with r²SCAN.", "The heat capacity is 1.91 MJ/(m³ K). In displacements as large as classical thermal motion's, the cubic forces are 32% of the harmonic ones. The strongest bonds set that figure, which says little of a loosely held atom. Over all the modes, most of which carry little heat, the phonons' widths are on average 13.6% of their frequencies, and would be 6.9% without four-phonon scattering. Four-phonon collisions make 25% of the scattering of those that carry the heat.", "Half of the heat is carried by phonons below 30 cm⁻¹, and nine tenths below 96, in a spectrum that reaches 702 and whose widest gap runs from 301 to 528. Half is carried by free paths of over 10.0 nm, in modes that hold 0.47% of the heat capacity. Half is carried by phonons that are faster than 1.9 km/s, and half by those that live longer than 4.7 ps. These medians follow whichever modes still carry the heat, so more scattering can raise them.", "By frequency, in steps of 20 cm⁻¹ from zero, the shares of the heat are 23, 48, 16, 2, 0, 1, 1, 1 and 2%, with 4% above 180. By branch, counted from the lowest at each wavevector, the first 6 carry 36, 25, 26, 1, 1 and 1%, and the other 36 together 10%.", "These are the 8 modes with the largest shares of the heat on this mesh of 729 wavevectors, each with its number of equivalent wavevectors, its frequency, speed and lifetime, and their joint share: branch 1 at q = (1/9, 1/9, 0), ×12, 12 cm⁻¹, 1.9 km/s, 40 ps, 14.7%; branch 3 at q = (1/9, 1/9, 0), ×12, 22 cm⁻¹, 3.4 km/s, 9.0 ps, 10.1%; branch 2 at q = (1/9, 1/9, 0), ×12, 14 cm⁻¹, 2.2 km/s, 13 ps, 6.0%; branch 1 at q = (2/9, 1/9, 1/9), ×24, 22 cm⁻¹, 1.9 km/s, 8.9 ps, 4.8%; branch 3 at q = (2/9, 1/9, 1/9), ×24, 37 cm⁻¹, 3.0 km/s, 3.7 ps, 4.7%; branch 2 at q = (2/9, 1/9, 1/9), ×24, 23 cm⁻¹, 2.0 km/s, 5.8 ps, 3.5%; branch 3 at q = (2/9, 0, 0), ×6, 29 cm⁻¹, 3.1 km/s, 8.1 ps, 3.2%; branch 1 at q = (2/9, 2/9, 0), ×12, 24 cm⁻¹, 1.8 km/s, 9.1 ps, 2.0%. The modes nearest Γ also stand for the longer waves that the mesh misses, so their shares, and those of the lowest frequencies, depend on the mesh. The four-phonon rates are sampled at random, so the lifetime and share of a mode that is scattered mostly that way can be far off.", "It would be 22% higher without four-phonon scattering, the same with one isotope of each element, and the same by relaxation times, which treat every collision as resisting the flow. Tunnelling between modes gives 43% of it, or 0.32 W/(m K), which is left out of the shares of the heat above. Our own correction for the longest sound waves, which phono3py's mesh samples poorly, gives 9% of the conductivity. In grains of 100 nm, whose walls scatter every phonon, it is 0.67 W/(m K), or 91% as much. That includes 0.32 W/(m K) of tunnelling, which was calculated again with the walls' scattering added to the modes' widths. Of the heat in those grains, tunnelling aside, half is carried below 33 cm⁻¹ and nine tenths below 121, and the lowest three branches carry 85%. Tunnelling isn't calculated again for the mean values without four-phonon scattering and with one isotope of each element, but is held at 0.32 W/(m K).", "By the fitted force constants, the lowest optical mode at Γ is 79 cm⁻¹, with 84% of its kinetic energy on Sn and 15% on O; and the lowest mode of the waves that double the cell, at N, is 43 cm⁻¹, moving the atoms mostly across the wavevector, with 67% of its kinetic energy on Sn, 18% on K and 15% on O. A mode can be low because its atoms are heavy, so these shares needn't show which atom is held most loosely.", "At 600 K its phonons are strongly damped. Heat then also shifts their frequencies, which is left out, and can change the value by a third or more.", "A separate calculation of its harmonic spectrum, by frozen waves, found no imaginary mode at its own wavevectors."]}, "run_times": {"this_property": ["Drawing of randomly displaced supercells: 2 s on 4 vCPUs (AMD EPYC).", "r²SCAN single point, 90 runs: from 7 s (56 atoms, 4 k-points) to 32 s (70 atoms, 16 k-points) on 16 vCPUs, summing to 22 min.", "r²SCAN DFPT permittivity and Born charges with their ground state (14 atoms, 4×4×4 k-mesh, further k-points of its own for the field's response): 19 s on 16 vCPUs (AMD EPYC).", "phono3py and FourPhonon, phonon Boltzmann transport with three-phonon scattering and randomly sampled four-phonon processes, after a fit of force constants to given forces (14 atoms, 729 three-phonon q-points): 2.5 min on 16 vCPUs (AMD EPYC).", "Together these used 6.7 vCPU-hours."]}}